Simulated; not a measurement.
{"formula": "RuP2", "space_group": "Pnnm", "property": "relaxed structure and ground state", "method": {"name": "rev-vdW-DF2", "program": "VASP 6.6.1", "in_general": "The crystal is relaxed with density functional theory in VASP, a plane-wave PAW code, using rev-vdW-DF2, a nonlocal van der Waals functional, with spin. DFT starts from a learned potential's guess (PET-MAD or PET-OMat) where that lies near the starting structure, and from the starting structure too where the guess goes far. A few collinear magnetic orders are tried wherever a moment survives, and the relaxation keeps the starting symmetry unless such an order lowers it. All this is at 0 K, for perfectly ordered crystals, without zero-point energy, spin–orbit coupling or a Hubbard U. VASP gives the energies, forces and stresses, and our own optimiser moves the atoms and the cell, with the stress corrected for the finite cutoff."}, "values": {"volume_Å3_per_atom": 14.63, "density_g_per_cm3": 6.17, "formation_energy_eV_per_atom": -0.639, "band_gap_eV": 0.49, "least_direct_gap_eV": 0.96, "magnetic_order": "none"}, "structure": {"cell": {"a": 5.134, "b": 5.911, "c": 2.892}, "sites": [["Ru", "2a", 0, 0, 0], ["P", "4g", 0.1624, 0.3724, 0]], "relaxed_in": "rev-vdW-DF2", "starting_structure": "a measured one from the Crystallography Open Database", "before_relaxation": {"space_group": "Pnnm", "cell": {"a": 5.117, "b": 5.892, "c": 2.871}, "sites": [["Ru", "2a", 0, 0, 0], ["P", "4g", 0.1617, 0.3727, 0]]}}, "measured": ["Measured at an unlisted temperature: a = 5.117 Å, b = 5.892 Å and c = 2.871 Å (Acta Chemica Scandinavica A 31, 253, 1977; COD 9009913). The relaxed volume is 1.4% larger. In the measured cell, the relaxed fractional coordinates put every atom within 0.01 Å of its measured place."], "notes_on_the_results": {"notes": ["Relaxed RuP₂: space group Pnnm, 6 atoms in the primitive cell, 14.63 Å³ per atom, 6.17 g/cm³", "Neighbours: Ru has 6 P (2 at 2.35 and 4 at 2.38 Å) and 2 Ru at 2.89 Å [RuP₆ octahedron, angles 75 to 105°]. P has 1 P at 2.25 Å and 3 Ru (1 at 2.35 and 2 at 2.38 Å).", "Formation energy: −0.639 eV per atom, from hcp Ru (space group P6_3/mmc) and black P (space group Cmce; measured enthalpies start from red P or else from white P, which lies higher).", "Magnetism: no moments survive from a start with parallel spins.", "Band gap (rev-vdW-DF2): 0.49 eV, indirect, from a point near k = (0.5, 0.5, 0.14) to a point near k = (0, 0, 0.23). The least direct gap is 0.96 eV, at a point near k = (0, 0.26, 0.24). Here k is in the reciprocal axes of the conventional cell."]}, "run_times": {"this_calculation": ["VASP, rev-vdW-DF2 single point, 3 runs (6 atoms): from 22 s (60 k-points, spin-polarised, light settings) to 36 s (256 k-points) on 16 vCPUs, summing to 88 s.", "The learned potential PET-OMat, finite-difference Hessian to precondition DFT's relaxation (6 atoms): 11 s on 4 vCPUs (AMD EPYC).", "VASP, rev-vdW-DF2 relaxation (6 atoms, 108 k-points, 4 steps): 68 s on 16 vCPUs (Intel Xeon).", "VASP, rev-vdW-DF2 single point with band energies (6 atoms, 224 k-points, bands at 304 k-points): 70 s on 16 vCPUs (Intel Xeon).", "Together these used 61 vCPU-minutes."]}}